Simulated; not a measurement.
{"formula": "C14H10Br2Cu2N4", "space_group": "C2/c", "property": "refractive index and optical absorption", "method": {"name": "r²SCAN+rVV10 by independent particles, moved to HSE06's gap, without excitons, local fields, phonons or spin–orbit coupling", "program": "dft", "known_error": "In our tests on 54 crystals with direct gaps over 1.2 eV, it missed the refractive index measured below the gap by 3% on average, while Abbe numbers were about a quarter too high, and absorption near the edge was often only half the measured."}, "notes": ["The onsets share the error of HSE06's gap. In our tests on 80 compounds of Cu or Ag, HSE06 missed the measured gap by 0.35 eV on average, and was usually too narrow.", "Coordinates of k are in the reciprocal axes of the conventional cell.", "The remaining notes are on the crystal's structure and ground state.", "r²SCAN binds monovalent Cu in halides too weakly against divalent Cu and the metal, by 0.3 to 0.5 eV for each Cu atom in our tests against measurement. So it makes the real CuCl, CuBr and CuI unstable, and halides with less Cu too stable.", "r²SCAN+rVV10 puts Cu's and Ag's filled d levels too high, so such a compound's gap is typically 0.6 to 1.1 eV too narrow, and can close."], "caution": "Some of these results are doubtful; see the notes after them.", "values": {"refractive_index_at_long_wavelengths": 2.06, "electronic_permittivity": 4.25, "refractive_index_at_589_nm": 1.77, "refractive_index_at_589_nm_by_polarisation": {"at 10° from c": 1.54, "nearly perpendicular to the bc plane": 1.75, "along b": 2.28}, "birefringence_at_long_wavelengths": 0.596, "birefringence_at_589_nm": 0.731, "abbe_number": null, "onset_of_direct_absorption_at_1_per_μm_eV": 1.71, "onset_above_band_gap_eV": 0.0, "onset_of_direct_absorption_at_10_per_μm_eV": 1.75, "direct_absorption_at_589_nm_per_μm": 12, "efficiency_of_an_ideal_solar_cell_0.5_μm_thick_by_direct_absorption_percent": 25.8}, "structure": {"cell": {"a": 10.616, "b": 16.894, "c": 9.164, "beta": 112.8}, "sites": [["Cu", "8f", 0.02, 0.1578, 0.1233], ["C", "8f", 0.0017, 0.0735, 0.8263], ["C", "8f", 0.0206, 0.2098, 0.8331], ["C", "8f", 0.0727, 0.2777, 0.9394], ["C", "8f", 0.1266, 0.3252, 0.1937], ["C", "8f", 0.1272, 0.3452, 0.8986], ["C", "8f", 0.1727, 0.3963, 0.1576], ["C", "8f", 0.1733, 0.4062, 0.0072], ["N", "8f", 0.0194, 0.1408, 0.9076], ["N", "8f", 0.0735, 0.268, 0.0862], ["H", "8f", -0.0045, 0.0185, 0.884], ["H", "8f", 0.1308, 0.3131, 0.3117], ["H", "8f", 0.1349, 0.3496, 0.7846], ["H", "8f", 0.2095, 0.4423, 0.2465], ["H", "8f", 0.2132, 0.4601, 0.9774], ["Br", "8f", 0.1952, 0.1108, 0.3757]], "relaxed_in": "r²SCAN+rVV10", "starting_structure": "a measured one from the Crystallography Open Database"}, "ground_state": {"method": "r²SCAN+rVV10", "program": "dft", "energy_above_hull_meV_per_atom": 246, "magnetic_order": "none"}, "notes_on_the_results": {"notes": ["Every transition is moved up by 0.95 eV, which makes the least direct gap 1.71 eV, as in HSE06. That is also its band gap.", "The transition across r²SCAN+rVV10's least direct gap, at the zone-boundary point k = (0, 1, 0), is weak: its Kane energy 2|p|²/m is 0.11 eV, as a mean over polarisations. That is summed over the 2 transitions within about 0.03 eV of the lowest. The first transition at that point whose mean Kane energy is 1 eV or more lies 2.29 eV higher. But absorption is strong just above that gap, so the transition across the least direct gap doesn't describe the edge.", "The polarisations' onsets lie close together: their spread, from where one reaches 1 per μm to where all do, is 0.06 eV.", "Up to 9 eV, the mean ε₂, smoothed by 0.1 eV, has 6 peaks, of which the lowest in energy and the most prominent are 3.0 at 1.8 eV, 4.1 at 4.2 eV, 2.9 at 5.3 eV and 2.6 at 7.1 eV.", "Light of 589 nm lies above the direct gap, so the index there is the real part of a complex one, which we haven't tested and which can change fast with the wavelength. The mean index rises by 0.7936 from 656 to 486 nm, for an Abbe number of 0.9, which doesn't count, since the crystal absorbs at or near those wavelengths.", "Sunlight (AM1.5G) offers 22.2 mA/cm² above the band gap of 1.71 eV, of which a film 500 nm thick on a mirror, with no reflection at its front, absorbs 19.9. With only the radiative loss of a perfect absorber with that gap, a film's efficiency would be 25.8%. That is as uncertain as the absorption near the edge.", "The shift exceeds the gap that it corrects, so the strength of the absorption near the edge is uncertain. Local fields would lower the index and the absorption most for light polarised perpendicular to its chains."]}, "run_times": {"this_property": ["HSE06 single point with band energies (64 atoms, 18 k-points, bands at 4 k-points): 43 s on 32 vCPUs (AMD EPYC).", "r²SCAN+rVV10 single point with independent-particle optics (64 atoms, 60 k-points, 309 bands, k·p interpolation between the k-points): 93 s on 16 vCPUs (AMD EPYC).", "r²SCAN+rVV10 single point with independent-particle optics (64 atoms, 60 k-points, 1 k-point for the optics, 79 empty bands): 61 s on 16 vCPUs (AMD EPYC).", "Together these used 64 vCPU-minutes."]}}